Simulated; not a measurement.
{"formula": "Hf4FeBi2", "space_group": "I4/mcm", "property": "electric field gradients and quadrupole couplings", "method": {"name": "r²SCAN", "program": "dft", "known_error": "In our tests on 74 crystals, none a known magnet or with a U, 83 quadrupole couplings lay typically 10% from the measured ones, but small ones can be far off, and in four salts with nearly degenerate d orbitals Fe's Mössbauer splittings were mostly 1.6 to 3 times too large."}, "notes": ["The gradients are for atoms at rest. Vzz is the tensor's principal value of largest size. A coupling is the size of eQVzz/h, for the isotope's tabulated quadrupole moment Q (Stone, IAEA, INDC(NDS)-0833, 2021, and for Bi arXiv:2503.19488). The gradients are calculated with harder PAW data than usual, which can change the gradients at elements other than Bi by about a tenth.", "Spin–orbit coupling is left out, which can move the gradients at and beside Hf and Bi. In our tests it moved some heavy elements' by next to nothing, and Bi's in Bi₂Se₃ by over half.", "The gradients are those of the magnetic state, whose order, uneven filling of the orbitals or slight distortion can give a site a gradient or an asymmetry that the structure's symmetry forbids. Where it makes a site's atoms differ, the largest is given. An NQR line leaves out the hyperfine field of that order, which would split it.", "The remaining notes are on the crystal's structure and ground state.", "r²SCAN can give a metal moments that are too large, or that the real one lacks, and can choose the wrong order."], "caution": "Some of these results are doubtful; see the notes after them.", "structure": {"cell": {"a": 11.027, "c": 5.201}, "sites": [["Hf", "16k", 0.0815, 0.1959, 0], ["Fe", "4a", 0, 0, 0.25], ["Bi", "8h", 0.1396, 0.6396, 0]], "relaxed_in": "r²SCAN", "starting_structure": "a calculated one, made by putting other elements into a structure from the Materials Project or the Crystallography Open Database and relaxing it with the learned potential PET-OMat"}, "values": {"sites": {"Hf": {"Vzz_1e21_V_per_m2": 13.4, "asymmetry": 0.64, "isotope": "177Hf", "quadrupole_coupling_size_MHz": 1089, "highest_NQR_line_MHz": 223}, "Fe": {"Vzz_1e21_V_per_m2": 2.24, "asymmetry": 0.0}, "Bi": {"Vzz_1e21_V_per_m2": 16.4, "asymmetry": 0.3, "Vzz_axis": "along c", "isotope": "209Bi", "quadrupole_coupling_size_MHz": 168, "highest_NQR_line_MHz": 27.8}}}, "ground_state": {"method": "r²SCAN", "program": "dft", "energy_above_hull_meV_per_atom": 0, "magnetic_order": "ferromagnetic"}, "notes_on_the_results": {"notes": ["By Löwdin's projections, Bi's p orbital along the axis of Vzz holds 1.22 electrons, and the two across it 1.23 each on average. These counts move charge from anions to cations, so they compare only between sites with like neighbours, and to about 0.03 electron. In our tests an imbalance of under 0.2 electron followed the gradient poorly.", "At Hf and Fe, a coarser mesh of k-points may change the gradient by up to a quarter, or by 0.04 × 10²¹ V/m² where it is small."]}, "run_times": {"this_property": ["r²SCAN single point with electric field gradients, 2 runs (14 atoms, spin-polarised, 800 eV cutoff): 4.7 min (320 k-points) and 9.3 min (648 k-points) on 16 vCPUs (Intel Xeon).", "r²SCAN single point (14 atoms, 384 k-points, spin-polarised): 2.0 min on 16 vCPUs (Intel Xeon).", "Together these used 4.3 vCPU-hours."]}}